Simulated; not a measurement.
{"formula": "Ru3Al2Si3", "space_group": "P-1", "property": "point defect", "of": {"defect": "Si vacancy", "site": ["Si", "2i", 0.2657, 0.0253, 0.5227]}, "method": {"name": "DD-RSH-CAM supercell at one k-point, with the atoms held where r²SCAN left them after a search in PBEsol, and corrected for its size", "program": "VASP 6.6.1, with our DFT code for the band gap and the permittivities, and pydefect 0.10.1 for the correction", "known_error": "Seven anion vacancies' levels were 0.2 eV from measured ones on average."}, "notes": ["Charges from +4 to −4 were calculated, in a supercell of 80 atoms whose images lie 10.5 Å apart. There, at one mean-value k-point, away from Γ, VASP relaxed 13 defect structures with PBEsol, and then, with r²SCAN, the best at each charge that the defect held. A relaxation stops, often at its first step in the second functional, once it is predicted to gain under 4 meV more in the first or 8 meV in the second, and that gain is counted. One that runs out of steps may have up to 50 meV left. The size correction (after Kumagai and Oba) uses a static permittivity of 35 to 43 by axis, from our DFT code's perturbation theory with r²SCAN. That functional gives this crystal a direct gap of only 0.19 eV, so the permittivity is a rough one, from a coarse k-mesh that avoids the points of high symmetry. Of three sites it is on the one that is lowest at a charge of +4, by 0.94 and 1.39 eV in PBEsol. Its other charges were started only there, and on another site its levels may differ.", "This method can miss carriers that trap themselves on low-spin Co in its oxides, so it may miss one on Ru here, and a shallow level may in truth be deep.", "A shallow level's depth isn't the hybrid's own, since the model takes its mass and permittivity from the study in r²SCAN.", "The remaining notes are on the crystal's structure and ground state.", "In an intermetallic compound, boride, carbide or silicide of a transition metal, the gap in r²SCAN can be too wide as well as too narrow."], "caution": "Some of these results are doubtful; see the notes after them.", "values": {"host_band_gap_eV": 0.42, "stable_charges": [0, -1, -2, -3, -4], "transition_levels": [{"charges": "0/-1", "above_valence_band_eV": 0.0, "below_conduction_band_eV": 0.42, "kind": "shallow acceptor"}, {"charges": "-1/-2", "above_valence_band_eV": 0.0, "below_conduction_band_eV": 0.42, "kind": "shallow acceptor"}, {"charges": "-2/-3", "above_valence_band_eV": 0.02, "below_conduction_band_eV": 0.4, "kind": "shallow acceptor"}, {"charges": "-3/-4", "above_valence_band_eV": 0.03, "below_conduction_band_eV": 0.39, "kind": "shallow acceptor"}]}, "structure": {"cell": {"a": 4.756, "b": 6.635, "c": 7.817, "alpha": 102.7, "beta": 106.35, "gamma": 100.59}, "sites": [["Ru", "2i", 0.0399, 0.2886, 0.4217], ["Ru", "2i", 0.1372, 0.32, 0.0571], ["Ru", "2i", 0.3683, 0.0269, 0.2343], ["Al", "2i", 0.048, 0.643, 0.2681], ["Al", "2i", 0.4219, 0.6749, 0.0592], ["Si", "2i", 0.1891, 0.9771, 0.8884], ["Si", "2i", 0.2657, 0.0253, 0.5227], ["Si", "2i", 0.4589, 0.5848, 0.6484]], "relaxed_in": "r²SCAN", "starting_structure": "a guess, made by putting other elements into another crystal's structure, and relaxing or resizing it with learned potentials"}, "ground_state": {"method": "r²SCAN", "program": "our DFT code", "energy_above_hull_meV_per_atom": 0, "magnetic_order": "none"}, "notes_on_the_results": {"notes": ["Those differ slightly, which adds to the error of any difference between the runs, and can by itself fail a check.", "VASP then ran DD-RSH-CAM on two of the defect's structures and on the perfect cell, with the atoms held. Those are the states that were stable in r²SCAN or might become so, and the hybrid hasn't tested any other charge. The valence-band top is the perfect cell's highest level, moved by r²SCAN's step from its k-point to the true top, and the gap of 0.4 eV is DD-RSH-CAM's by our DFT code. DD-RSH-CAM's share of exact exchange falls from 100% at short range to 4% at long range, which is the inverse of the crystal's electronic permittivity, and is half way between at 0.3 Å. Where a band edge is made of d levels whose shell isn't full, DD-RSH-CAM's gap can be far too wide: by 1 to 3 eV in the monoxides from MnO to NiO (Liu et al., 2020, J. Phys.: Condens. Matter 32, 015502). In our tests it is 0.7 eV too wide in TiO₂, whose shell is empty, and in LiCoO₂, whose cobalt has no moment, it is 6.5 eV where HSE06 gives 4.2.", "As the Fermi level rises through the gap, the defect's charge goes from 0 to −1, then −2, then −3, then −4. (0/−1) is shallow: no deeper state of its hole was found, and a hydrogen-like model with a calculated band mass of 0.22 free-electron masses binds it by under 0.01 eV. (−1/−2) is shallow: no deeper state of its hole was found, and a hydrogen-like model with a calculated band mass of 0.22 free-electron masses binds it by under 0.01 eV. (−2/−3) is shallow: no deeper state of its hole was found, and a hydrogen-like model with a calculated band mass of 0.22 free-electron masses binds it by roughly 0.017 eV. (−3/−4) is shallow: no deeper state of its hole was found, and a hydrogen-like model with a calculated band mass of 0.22 free-electron masses binds it by roughly 0.03 eV. No positive state was found to be stable in the gap.", "Counting from the valence-band top, the study from r²SCAN's energies, in HSE06's gap of 0.6 eV, has (0/−1) shallow, under 0.01 eV from the valence-band top by a hydrogen-like model; (−1/−2) shallow, under 0.01 eV from the valence-band top by a hydrogen-like model; (−2/−3) shallow, about 0.017 eV from the valence-band top by a hydrogen-like model; (−3/−4) shallow, about 0.03 eV from the valence-band top by a hydrogen-like model.", "At a charge of −4, its 4 nearest Ru (at first 2.33 to 2.51 Å away) move about 0.1 Å outwards, its 2 nearest Si (at first 2.41 Å away) move about 0.3 Å inwards, and its nearest Al (at first 2.67 Å away) moves about 0.25 Å inwards.", "In DD-RSH-CAM some of the charge is in a band at a charge of −3, so that state is left out.", "These further numbers aren't settled. A state at a charge of −3 isn't counted, since some of the charge is in a band. If it is counted, then by DD-RSH-CAM's own states, at −3 and −4, (−3/−4) lies 0.03 eV inside the valence band. The energy of so spread a hole depends on the cell. At its one k-point, the perfect crystal's highest filled level lies 0.45 eV below the valence-band top, and the hole gains up to 0.08 eV by exchange with itself."]}, "run_times": {"this_property": ["Our DFT code, r²SCAN DFPT permittivity and Born charges with their ground state (16 atoms, 192 k-points, further k-points of its own for the field's response): 2.6 min on 16 vCPUs (AMD EPYC).", "Our DFT code, RPA@r²SCAN dielectric matrix at one q-point with its ground state (16 atoms, 4 k-points, 929 empty bands, 150 eV screening cutoff): 27 s on 16 vCPUs (AMD EPYC).", "Our DFT code, DD-RSH-CAM single point (16 atoms, 72 k-points): 3.0 min on 16 vCPUs (AMD EPYC).", "Our DFT code, DD-RSH-CAM's screened stand-in single point with band energies, 2 runs (16 atoms, 72 k-points): 5.3 min (bands at 5 k-points) and 7.2 min (bands at 7 k-points) on 16 vCPUs (Intel Xeon).", "Our DFT code, r²SCAN single point (16 atoms, 45 k-points): 10 s on 4 vCPUs (AMD EPYC).", "Our DFT code, HSE06 single point with band energies, 2 runs (16 atoms, 72 k-points): 4.1 min (bands at 5 k-points) and 4.9 min (bands at 7 k-points) on 16 vCPUs (AMD EPYC).", "Our DFT code, r²SCAN single point with band energies (16 atoms, 96 k-points, bands at 4 k-points): 7 s on 16 vCPUs (AMD EPYC).", "Our DFT code, r²SCAN DFPT permittivity and Born charges with their ground state (16 atoms, 45 k-points): 2.4 min on 16 vCPUs (AMD EPYC).", "Our DFT code, r²SCAN DFPT Γ-point phonons with their ground state (16 atoms, 45 k-points): 44 s on 16 vCPUs (AMD EPYC).", "pydefect, finite-size charge corrections, 14 runs: 2 to 3 s each on 4 vCPUs, summing to 34 s.", "Its runs, timed or not, include those on the perfect crystal, and the semilocal search for the defect's structures."]}}